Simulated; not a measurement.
{"step": "HCOOH* → HCOO* + H*", "covered_by": "(Cp)*, 2 in the cell, or 1.3 a nm²", "abbreviations": {"Cp": "cyclopentadienyl, C5H5"}, "face": "Ru(0001)", "about": "Part of a network of reactions for the thermal atomic layer deposition of Ru on itself. The slab was cut from the crystal at rev-vdW-DF2's lattice (a = 2.711, c = 4.276 Å), and is 6.4 Å thick, with its lowest 50% of atoms held. In rev-vdW-DF2's tests of this slab with Cl, CO and an adatom, a finer k-mesh than the energies' moved an energy of adsorption by up to 0.01 eV (0.5%), a wider cell (where the site was the same) by 0.01 eV (0.6%), and more held layers by 0.07 eV (3.3%), where the percentages are of those energies' mean size.", "method": "Plane-wave PAW DFT in our DFT code. rev-vdW-DF2 made the structures and vibrations, from starts that learned potentials proposed, and r²SCAN+rVV10, optB88-vdW and RPBE are single points on those structures. optB88-vdW is close kin to rev-vdW-DF2, so their agreement shows little. RPBE has no dispersion, so it binds large fragments too weakly, to the slab and to each other. A star marks what is adsorbed. Energies are electronic, with no zero-point energy unless they say so. PET-MAD ran with D3 dispersion. The slab is Ru100, with its lowest 50 atoms held, in a cell of 1.59 nm² by 25 Å, with a dipole correction. Its k-mesh is 2×2 shifted for structures and 3×3 shifted for energies, which are extrapolated from a Gaussian smearing of 0.2 eV. Each energy had a search for lower electronic states. rev-vdW-DF2's also tested for a magnet, and the other methods have spin only where it found one. In a bond or a structure the slab's atoms are marked (s) and the layer's (l), and z is from the slab's highest atom under the layer alone. Atoms count as bonded within 1.22 times the sum of their covalent radii plus 0.1 Å, and hollows of different stacking aren't told apart. Wavenumbers are with the slab held still, so by the reduced mass the stretch of a bond to one of its atoms is too low, by up to about half where that atom is much the lighter. The layer is held still too, so the stretch of a heavy atom's bond to one of its light atoms can be several times too low. The layer's copies are spectators, and whatever the equation names is added to them. Every structure has that same count, which stay whole on the slab but are arranged anew, and its energy is taken against the layer alone, as its own search arranged it, which needn't be the lowest way. What is added can squeeze the spectators into the rest of a small cell, which can cost more than on a wide face at this coverage. Only a metal atom that is added, bare or in a complex, may bond to spectators, and not if one of its ligands is their like. Any other bond to one counts as another species, and so as another step. Whether such a layer would form, or last at a process's temperature, isn't tested here. Each reactant and product is at its lowest found, in a cell of its own with the whole layer.", "the_layer_alone_in_rev-vdW-DF2": {"copies_by_their_bonds": {"C to 1 Ru (×5)": 2}}, "search": "The learned potential PET-MAD began 18 scans and 40 guesses with the bonds half made, tried tops in 64 further arrangements of the spectators, and refined the lowest. DFT tried 3 of its lowest paths, and a lower one may exist. Moves between sites, of the spectators too, are taken to be faster than the step.", "known_errors": ["Against 15 barriers of small molecules on Ru, Rh, Ir and NiAl, derived from measurements (three are those of functionals that match molecular beams, one of them RPBE), the mean absolute error was 0.41 eV (46% of the mean size) in rev-vdW-DF2, 0.50 (55%) in r²SCAN+rVV10, 0.35 (39%) in optB88-vdW and 0.16 (18%) in RPBE. On average rev-vdW-DF2 put the 7 from the gas 0.56 eV (77%) too low, the 5 splittings on the surface 0.29 eV (31%) too low and the 3 recombinations 0.28 eV (22%) too high. In rev-vdW-DF2, 29 differences between them of over 0.2 eV (0.87 on average) were 58% off, and 86% had the right sign. So rev-vdW-DF2 missed our pass mark (0.2 eV and 25%, with differences under 50% off and 85% right in sign). RPBE met it. Trends between faces are barely tested. No measured case had a halogen, a precursor or a large ligand, or was on Mo or a silicide.", "That check is of clean faces. Among spectators only two values were checked, water's binding among O on Ru and CO's barrier to burning among O on Rh (with 0.44 of a layer, against the measured 0.5), and the mean absolute error was 0.18 eV (20% of the mean size) in rev-vdW-DF2, 0.33 (37%) in r²SCAN+rVV10, 0.18 (21%) in optB88-vdW and 0.27 (30%) in RPBE. These are too few for a pass.", "A lower arrangement may exist. A fragment that is no step's reactant has seldom had such a start.", "Of 161 random states and tops on covered faces, a search twice as long from another seed found one lower by over 0.1 eV for 29 (18%), by 1.12 eV at most, and only a higher one for 25. It found one for 1 of the 2 that had none.", "In 14 random cases with no spin in the narrower cells, VASP's r²SCAN+rVV10 gave the saddles' heights over their two ends within 0.008 eV of this program's on average (1.0% of their mean size), and 0.04 eV at worst."], "outcome": "The top is a saddle that was converged on DFT's forces, with a negative curvature along its mode. DFT relaxations from its two sides gave the structures before and after it. Those could stop at 0.05 eV/Å, so either may be a shelf and no true minimum.", "top_above_the_reactants_eV": {"covered": {"rev-vdW-DF2": 0.18, "r²SCAN+rVV10": 0.2, "optB88-vdW": 0.19, "RPBE": 0.24, "range": "0.06 eV, 30% of their mean size (0.02 eV without RPBE)"}, "clean": {"rev-vdW-DF2": 0.31, "r²SCAN+rVV10": 0.32, "optB88-vdW": 0.33, "RPBE": 0.39}}, "top_above_the_free_molecule_eV": {"covered": {"rev-vdW-DF2": -0.65, "r²SCAN+rVV10": -0.81, "optB88-vdW": -0.68, "RPBE": 0.17, "range": "0.98 eV, 170% of their mean size (0.16 eV without RPBE)", "signs": "differ, but only by RPBE's"}, "clean": {"rev-vdW-DF2": -0.53, "r²SCAN+rVV10": -0.7, "optB88-vdW": -0.54, "RPBE": 0.2}}, "top_above_the_products_eV": {"covered": {"rev-vdW-DF2": 1.42, "r²SCAN+rVV10": 1.59, "optB88-vdW": 1.42, "RPBE": 1.25, "range": "0.34 eV, 24% of their mean size (0.17 eV without RPBE)"}, "clean": {"rev-vdW-DF2": 1.39, "r²SCAN+rVV10": 1.55, "optB88-vdW": 1.39, "RPBE": 1.24}}, "reaction_energy_eV": {"covered": {"rev-vdW-DF2": -1.23, "r²SCAN+rVV10": -1.39, "optB88-vdW": -1.23, "RPBE": -1.0, "range": "0.39 eV, 32% of their mean size (0.16 eV without RPBE)", "signs": "agree"}, "clean": {"rev-vdW-DF2": -1.07, "r²SCAN+rVV10": -1.23, "optB88-vdW": -1.06, "RPBE": -0.86}}, "rise_of_the_top_from_the_clean_face_eV": {"rev-vdW-DF2": -0.12, "r²SCAN+rVV10": -0.12, "optB88-vdW": -0.14, "RPBE": -0.03, "range": "0.11 eV, 107% of their mean size (0.02 eV without RPBE)", "signs": "too near zero to tell"}, "rates": {"about": "By transition-state theory, at kT/h over the highest in free energy of the top and the two sides, with no tunnelling, diffusion or count of equivalent paths. Where two fragments meet, a constant is per site, and is to be multiplied by both coverages. The adsorbate's atoms vibrate harmonically on a rigid slab, with imaginary modes and those under 50 cm⁻¹ raised to that, which understates the entropy of what is loosely bound. They leave out the layer's own vibrations and the entropy of its arrangements.", "°C": [200, 300, 400], "forward": {"rev-vdW-DF2_zero_point_change_to_the_top_eV": -0.18, "rev-vdW-DF2_prefactor_over_the_top_at_300_°C_per_s": "7.9e+12", "log10_rate_constant_per_s": {"rev-vdW-DF2": [12.7, 12.8, 12.9], "r²SCAN+rVV10": [12.6, 12.7, 12.8], "optB88-vdW": [12.7, 12.8, 12.9], "RPBE": [12.1, 12.3, 12.5], "range": [0.6, 0.5, 0.4], "range_without_RPBE": [0.1, 0.1, 0.1]}}, "backward": {"rev-vdW-DF2_zero_point_change_to_the_top_eV": -0.09, "rev-vdW-DF2_prefactor_over_the_top_at_300_°C_per_s": "3.8e+13", "log10_rate_constant_per_s": {"rev-vdW-DF2": [-0.7, 1.9, 3.7], "r²SCAN+rVV10": [-2.5, 0.4, 2.4], "optB88-vdW": [-0.7, 1.9, 3.7], "RPBE": [1.1, 3.4, 5.0], "range": [3.6, 3.0, 2.6], "range_without_RPBE": [1.8, 1.5, 1.3]}}, "from_the_gas": {"about": "Of an ideal gas that is trapped at every collision, and then either leaves or takes this step, on 15 sites a nm². It assumes a free way to where the path begins, which may be a ready hole in the layer, so the real chance may be orders of magnitude lower.", "collisions_per_site_and_s_at_10_Pa": [12000.0, 11000.0, 10000.0], "log10_chance_per_collision_if_the_way_in_is_free": {"rev-vdW-DF2": [0.0, 0.0, 0.0], "r²SCAN+rVV10": [0.0, 0.0, 0.0], "optB88-vdW": [0.0, 0.0, 0.0], "RPBE": [-4.1, -4.0, -3.8], "range": [4.1, 4.0, 3.8], "range_without_RPBE": [0.0, 0.0, 0.0]}}}, "in_rev-vdW-DF2": {"apart": {"HCOOH*": "O to 1 Ru", "H*": "H to 3 Ru", "HCOO*": "O to 1 Ru (×2)"}, "along_the_path": {"before": {"eV_against_the_top_on_the_structures_mesh": -0.18, "parting_O4–H5_Å": 1.04, "bonded": "O to 1 Ru"}, "top": {"eV_against_the_top_on_the_structures_mesh": 0.0, "parting_O4–H5_Å": 1.36, "bonded": "O to 1 Ru; H to 2 Ru"}, "after": {"eV_against_the_top_on_the_structures_mesh": -1.35, "parting_O4–H5_Å": 3.35, "bonded": "O to 1 Ru (×2); H to 3 Ru"}}, "at_the_top": {"bonds_to_the_slab_Å": {"O1–Ru(s)": [2.13], "H5–Ru(s)": [1.99, 2.01]}, "own_bonds_Å": {"O1–C2": 1.26, "C2–H3": 1.11, "C2–O4": 1.27}, "bader_charge_e": -0.42, "bader_charges_e": {"O1": -1.14, "C2": 1.58, "H3": 0.06, "O4": -1.08, "H5": 0.15}, "work_function_eV": {"the_layer_alone": 4.33, "with_it": 4.23}, "wavenumbers_cm-1": "1007i 60 94 119 231 290 302 631 694 840 963 1292 1334 1542 2906", "to_the_nearest_spectators_Å": ["O1–H(l) 2.56", "O4–H(l) 2.80"], "structure_Å": "O1 0.00 0.00 2.11; C2 0.07 -0.95 2.94; H3 0.08 -0.66 4.01; O4 0.14 -2.19 2.70; H5 0.00 -2.42 1.37; Ru(s) 0.01 -0.11 -0.02; Ru(s) -1.37 -2.46 -0.08; Ru(s) 1.38 -2.44 -0.09; H(l) -0.44 2.51 2.30; H(l) 2.14 -4.14 2.54"}}, "notes": ["Some of the clean face's values are from a cell of another width."], "doubts": ["The barrier to getting through the layer from the gas has no estimate here, and may be what limits this step."], "run_times": ["a search for a fragment's layers with the learned potential PET-MAD (180 atoms): 3,117 s on 16 vCPUs (AMD EPYC).", "anneals by molecular dynamics, and relaxations with a learned potential, and not DFT (120 atoms): 111 s on one shared H100.", "relaxations with a learned potential, and not DFT (120 atoms): 2 s on one shared H100.", "rev-vdW-DF2 relaxation of a slab in our DFT code, 4 runs (120 atoms): 376 to 642 s each on 16 vCPUs (AMD EPYC).", "rev-vdW-DF2 single point on a slab in our DFT code, with a search for lower electronic states, 3 runs (120 to 125 atoms): 58 to 1,760 s each on 16 vCPUs (AMD EPYC, Intel Xeon).", "a search for a fragment's poses with the learned potential PET-MAD (105 atoms): 618 s on 16 vCPUs (AMD EPYC).", "a search for a step's saddles with the learned potential PET-MAD, 2 runs (105 to 125 atoms): 1,707 to 2,278 s each on 16 vCPUs (Intel Xeon).", "a search for a fragment's poses among spectators with the learned potential PET-MAD (125 atoms): 658 s on 16 vCPUs (Intel Xeon).", "rev-vdW-DF2 search for a saddle and its ends in our DFT code, with the learned potential PET-MAD choosing the steps (125 atoms): 1,945 s on 16 vCPUs (Intel Xeon).", "r²SCAN+rVV10 single point on a slab in our DFT code, with a search for lower electronic states, 2 runs (120 to 125 atoms): 296 to 1,243 s each on 16 vCPUs (AMD EPYC, Intel Xeon).", "optB88-vdW single point on a slab in our DFT code, with a search for lower electronic states, 2 runs (120 to 125 atoms): 95 to 144 s each on 16 vCPUs (AMD EPYC).", "RPBE single point on a slab in our DFT code, with a search for lower electronic states, 2 runs (120 to 125 atoms): 100 to 296 s each on 16 vCPUs (AMD EPYC, Intel Xeon).", "rev-vdW-DF2 force constants of an adsorbate by finite differences in our DFT code (125 atoms): 4,686 s on 16 vCPUs (Intel Xeon)."]}